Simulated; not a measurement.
{"formula": "Ba2Cu(BO3)2", "space_group": "C2/m", "property": "lattice thermal conductivity", "of": {"temperature_K": 300}, "method": {"name": "the phonons' Boltzmann equation with three-phonon, four-phonon and isotope scattering but none by spins, and wave-like tunnelling between branches, on forces from r²SCAN", "program": "The DFT code, phono3py 4.13 and FourPhonon 1.3, with our own scripts for the force constants", "known_error": "In our test of r²SCAN near 300 K on 44 crystals that are bonded in three dimensions, it lay typically 13% above single crystals' measured values and 50% above polycrystals', and one in ten was off by a factor of 2. None of those was a metal or a magnet, or held hydrogen."}, "notes": ["The crystal is taken as perfectly ordered, and any mixing of its elements on one kind of site, as in a solid solution, would usually lower the conductivity, and greatly if their masses differ widely.", "The conductivity is a mean over directions, for the perfect lattice as it is at 0 K, whether or not that survives to this temperature.", "The force constants were fitted to the forces in 64 randomly displaced supercells, with Born charges found by perturbation theory with PBEsol+U, on the crystal as relaxed in that, with a U of 7 eV on Cu.", "The strongest bonds set the cubic forces' share, which says little of a loosely held atom.", "The carriers' medians are weighted by the heat that each mode carries, and that of the free path needn't be the product of the other two. These medians follow whichever modes still carry the heat, so more scattering can raise them.", "The carriers' speed along a direction is only its part that way, and the figures that name no direction are of the mean.", "Branches are counted from the lowest at each wavevector.", "The phonons' mesh has 810 wavevectors, and a listed mode's share of the heat is that of all its equivalent wavevectors together. The modes nearest Γ also stand for the longer waves that the mesh misses, so their shares, and those of the lowest frequencies, depend on the mesh. The four-phonon rates are sampled at random, so the lifetime and share of a mode that is scattered mostly that way can be far off.", "Tunnelling between branches is in the conductivity, and is left out of the shares of the heat and of the medians.", "An element's sites are numbered in the order in which the structure lists them.", "The heat capacity and the diffusivity too are the vibrations' alone.", "Wavevectors q are in the reciprocal axes of the conventional cell.", "The remaining notes are on the crystal's structure and ground state.", "r²SCAN can choose the wrong magnetic order, or give one to a crystal that really has none."], "caution": "The crystal's structure or ground state is in some doubt; see the notes after the results.", "values": {"conductivity_W_per_m_K": 3.4, "conductivity_by_axis_W_per_m_K": {"a": 2.0, "b": 4.9, "c": 2.9}, "principal_conductivities_W_per_m_K": [1.9, 3.4, 4.9], "isotopically_pure_conductivity_W_per_m_K": 3.4, "conductivity_in_100_nm_grains_W_per_m_K": 2.7, "conductivity_by_axis_within_one_100_nm_grain_W_per_m_K": {"a": 1.5, "b": 4.1, "c": 2.1}, "frequency_below_which_heat_is_carried_in_100_nm_grains_cm-1": {"50%": 70, "90%": 207}, "percent_of_heat_by_the_lowest_three_branches_in_100_nm_grains": 56, "lattice_thermal_diffusivity_mm2_per_s": 1.6, "isochoric_heat_capacity_MJ_per_m3_K": 2.12, "heat_carriers": {"median_free_path_nm": 13, "median_speed_km_per_s": 2.4, "median_lifetime_ps": 5.8, "percent_of_heat_capacity_that_carries_half_the_heat": 1.8}, "heat_carriers_along_the_best_direction": {"median_speed_km_per_s": 2.5, "median_lifetime_ps": 3.0, "percent_of_heat_capacity_that_carries_half_the_heat": 1.7}, "heat_carriers_along_the_worst_direction": {"median_speed_km_per_s": 1.5, "median_lifetime_ps": 7.0, "percent_of_heat_capacity_that_carries_half_the_heat": 0.76}, "frequency_below_which_heat_is_carried_cm-1": {"50%": 57, "90%": 198}, "percent_of_heat_by_frequency_cm-1": {"0 to 25": 10, "25 to 50": 27, "50 to 75": 25, "75 to 100": 8, "100 to 125": 8, "125 to 150": 4, "150 to 175": 7, "175 to 200": 1, "200 to 225": 3, "225 to 250": 2, "over 250": 5}, "percent_of_heat_by_branch": {"1": 16, "2": 26, "3": 23, "4": 5, "5": 3, "6": 3, "7 to 33": 24}, "modes_that_carry_the_most_heat": [{"branch": 3, "at": "q = (1/5, 0, 0)", "equivalent_wavevectors": 2, "frequency_cm-1": 31, "speed_km_per_s": 4.6, "lifetime_ps": 32, "percent_of_heat": 2.5}, {"branch": 3, "at": "q = (0, 1/9, 0)", "equivalent_wavevectors": 2, "frequency_cm-1": 51, "speed_km_per_s": 6.1, "lifetime_ps": 15, "percent_of_heat": 2.5}, {"branch": 3, "at": "q = (0, 0, 1/9)", "equivalent_wavevectors": 2, "frequency_cm-1": 34, "speed_km_per_s": 5.0, "lifetime_ps": 27, "percent_of_heat": 2.5}, {"branch": 2, "at": "q = (1/5, 1/9, 0)", "equivalent_wavevectors": 4, "frequency_cm-1": 29, "speed_km_per_s": 3.2, "lifetime_ps": 28, "percent_of_heat": 2.0}, {"branch": 3, "at": "q = (0, 1/9, 1/9)", "equivalent_wavevectors": 4, "frequency_cm-1": 57, "speed_km_per_s": 5.4, "lifetime_ps": 9.2, "percent_of_heat": 1.9}, {"branch": 3, "at": "q = (1/5, 1/9, −1/9)", "equivalent_wavevectors": 4, "frequency_cm-1": 55, "speed_km_per_s": 5.5, "lifetime_ps": 8.6, "percent_of_heat": 1.8}, {"branch": 1, "at": "q = (0, 0, 1/9)", "equivalent_wavevectors": 2, "frequency_cm-1": 14, "speed_km_per_s": 2.2, "lifetime_ps": 110, "percent_of_heat": 1.8}, {"branch": 2, "at": "q = (0, 1/9, 1/9)", "equivalent_wavevectors": 4, "frequency_cm-1": 32, "speed_km_per_s": 3.2, "lifetime_ps": 23, "percent_of_heat": 1.6}], "heat_capacity_weighted_anharmonic_linewidth_percent_of_frequency": 2.8, "cubic_forces_at_classical_thermal_displacements_percent_of_harmonic": 15, "four_phonon_percent_of_heat_carrying_phonons_scattering": 17, "tunnelling_percent_of_conductivity": 7}, "structure": {"cell": {"a": 10.695, "b": 5.044, "c": 6.171, "beta": 115.59}, "sites": [["Ba", "4i", 0.1945, 0, 0.6961], ["Cu", "2a", 0, 0, 0], ["B", "4i", 0.4816, 0, 0.2233], ["O", "4i", 0.3447, 0, 0.1709], ["O", "8j", 0.0561, 0.2644, 0.255]], "relaxed_in": "r²SCAN", "starting_structure": "a calculated one from the Alexandria database"}, "ground_state": {"method": "r²SCAN", "program": "dft", "energy_above_hull_meV_per_atom": 6, "magnetic_order": "antiferromagnetic"}, "notes_on_the_results": {"notes": ["The direction of the lowest principal value lies 11° from a.", "The forces are those of the antiferromagnetic state that was calculated, at 0 K. Its spins then have less symmetry than the crystal, so the fit averages the force constants over their domains, and misses the harmonic forces by 0.6%. Heat that the spins carry is left out, and so is their scattering of phonons. That scattering would lower the lattice's part, above all where the spins are disordered. In our test at 300 K, MnF₂, MnO and MnTe, and NiO and Fe₂O₃ with a U, came out at 0.7 to 1.4 times their measured conductivities, but Cr₂O₃ at 3.4 times.", "The conductivity would be 22% higher without four-phonon scattering, and 2% lower in the relaxation-time approximation.", "Our own correction for the longest sound waves, which phono3py's mesh samples poorly, gives 11% of the conductivity.", "The grains' walls are taken to scatter every phonon. The conductivity in grains includes 0.24 W/(m K) of tunnelling, which was calculated again with the walls' scattering added to the modes' widths. The values by axis within one grain include tunnelling.", "Tunnelling isn't calculated again for the mean values without four-phonon scattering and with one isotope of each element, but is held at 0.24 W/(m K).", "By the fitted force constants, the lowest optical mode at Γ is 85 cm⁻¹, moving the atoms mostly along a, with 74% of its kinetic energy on Ba and 22% on O (13% on O2); and the lowest mode of the waves that double the cell, at the zone-boundary point q = (1, 0, 0), is 45 cm⁻¹, moving the atoms mostly along b, with 76% of its kinetic energy on Ba and 24% on O (17% on O2). A mode can be low because its atoms are heavy, so these shares needn't show which atom is held most loosely.", "A separate calculation of its harmonic spectrum, by frozen waves, found no imaginary mode at its own wavevectors.", "The remaining notes are on the crystal's structure and ground state.", "The crystal lies 6 meV per atom above another structure of this formula, one from the Materials Project in space group Pnma.", "Without a U, the gap in r²SCAN of a compound with moments on an open d shell can be several times too narrow."]}, "run_times": {"this_property": ["Drawing of randomly displaced supercells: 2 s on 4 vCPUs (AMD EPYC).", "r²SCAN single point, 68 runs (spin-polarised): from 12 s (88 atoms, 4 k-points) to 67 s (110 atoms, 12 k-points) on 16 vCPUs (AMD EPYC), summing to 39 min.", "PBEsol+U single point, 4 runs (22 atoms, spin-polarised): from 9 s (18 k-points, light settings) to 16 s (36 k-points) on 4 vCPUs (AMD EPYC), summing to 50 s.", "PBEsol+U single point (22 atoms, 144 k-points, spin-polarised): 20 s on 16 vCPUs (AMD EPYC).", "PBEsol+U search for the lowest filling of the orbitals, 2 runs (22 atoms, spin-polarised, light settings): 12 s (12 k-points) and 15 s (8 k-points) on 4 vCPUs (AMD EPYC).", "PBEsol+U relaxation (22 atoms, 36 k-points, spin-polarised, 7 steps): 16 s on 16 vCPUs (AMD EPYC).", "PBEsol+U single point with band energies, 3 runs (22 atoms, 144 k-points, spin-polarised): from 12 s (bands at 38 k-points) to 37 s (bands at 146 k-points) on 16 vCPUs (AMD EPYC), summing to 66 s.", "PBEsol+U DFPT permittivity and Born charges with their ground state (22 atoms, 60 k-points, further k-points of its own for the field's response, spin-polarised): 62 s on 16 vCPUs (AMD EPYC).", "phono3py and FourPhonon, phonon Boltzmann transport with three-phonon scattering and randomly sampled four-phonon processes, after a fit of force constants to given forces (11 atoms, 810 three-phonon q-points): 6.8 min on 16 vCPUs (AMD EPYC).", "Together these used 13 vCPU-hours."]}}